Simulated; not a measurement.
{"film": "amorphous In–Ga–Zn oxide (In:Ga:Zn = 4:2:3)", "defect": "one H in an oxygen vacancy", "method": "Plane-wave PAW DFT in VASP 6.6.1, with the potentials In_d, Ga_d_GW, Zn, O and H, at 450 eV, in a periodic amorphous cell of about 72 metal atoms, made self-consistent at the one k-point (¼, ¼, ¼). Each run begins with a rough one in PBEsol, which in a charged cell gives a BRMIX warning, as it starts from neutral atoms. Every run is a single point at a structure that r²SCAN relaxed in our DFT code, in a cell that a learned potential had quenched. A defect's structure is a minimum from a search about one site. It needn't be the lowest there, nor its charge the stable one. The cell has one defect for about 100 O, and a uniform background cancels any charge. Its O are matched to the perfect film's by the least movement, which also names any vacant site, and a distance from the defect is from the nearest of that site and its H. r²SCAN and LAK are meta-GGAs, and HSE06 is a screened hybrid. A shift is a core electron's binding energy, as XPS sees it, less its element's mean in the perfect cell. An initial-state shift has no hole, and is that of the depth of r²SCAN's 1s level, for the metals too. A shift with the hole comes from the cost in total energy of taking an electron from one atom's O 1s, In 3d, Ga 2p or Zn 2p shell and out of the cell, while the valence electrons relax, without spin, and the atoms and the other core electrons are held. That cost less the 1s level's depth is set against its mean over eight O, or two atoms of that metal, drawn at random from the perfect cell, and the difference is added to the initial-state shift. A defect's cell is aligned with the perfect one on the levels of the half of the atoms that lie furthest from the defect. The atoms described are any hydroxyl's O, the nearest metal to any H on metal and, where electrons are trapped, the nearby metal or pair of metals whose spheres gain most s electrons in r²SCAN. Beside an H, those must also match the metals that hold the electrons in our DFT code. If that leaves no O or no metal, the most changed one is added, which is that within 4 Å whose 1s level the defect moves most, up or down. In, Ga and Zn count as bonded to O within 2.65, 2.35 and 2.5 Å, and to H within 2.45, 2.2 and 2.25, and H to O within 1.3.", "film's_making": "The film is modelled by 6 cubic, periodic and stoichiometric cells of 168 atoms, with no surface and no hydrogen of their own. A learned potential cooled each from a melt, at 10 K/ps from 1,900 to 700 K, at no pressure. 2 more of this film's cells were dropped for beginning to crystallise. r²SCAN relaxed the cells to zero pressure, though a cube keeps a shear stress of about 1 GPa, and aged them: it put a vacancy (neutral, and +2) or a proton at each O, or a hydride beside each metal atom, relaxed, undid that and relaxed again, and kept any form that was over 0.04 eV lower with no O–O or metal–metal bond. A wider search can still find lower ones. A sputtered or ALD film isn't made so, and its structure may differ.", "known_errors": "An initial-state shift can have the wrong sign beside a defect: in our first 450 or so defects, r²SCAN's hole added 0.4 to 1.0 eV at a hydroxyl, and took 0.3 to 1.0 eV from a metal with trapped electrons, 0.2 ± 0.1 from a hydride's metal and 0.1 ± 0.2 from an O beside a vacancy. Beside a charged defect that was alone, with no free carriers, the shifts would be roughly 0.2 eV higher for each positive charge and lower for each negative one, which can be 100% of them, and that isn't added. The few drawn atoms leave the zero of the shifts with a hole unsure by about 0.04 eV, or 8% of a shift of 0.5 eV. In five defects' cells, a cutoff of 600 eV or four k-points moved r²SCAN's shifts by at most 0.01 eV, or 2% of their mean size. Between gases, such shifts were within about 5% of those of PySCF with all electrons, though each metal had only two or three gases. No larger cell was tried, and no second code has repeated a film.", "lab_check": "Against hydroxyls' measured O 1s shifts in eight crystalline hydroxides and oxyhydroxides, r²SCAN's were 14% (0.16 eV) off on average, mostly too small, which passes our bar of 25%. LAK's and HSE06's were 12% off. In amorphous InGaZnO₄, ZnGa₂O₄ and ZnAl₂O₄, seven separations of O 1s from a metal's line, less the same in that metal's own oxide, were 92% (0.23 eV) off in r²SCAN, which misses that bar, though the sources themselves scatter by 0.1 to 0.3 eV. The shifts of metal–metal bonds in GaSe and InSe had the right sign and were 33% too small, but are too few for a test. No shift at a vacancy or a hydride was checked.", "series": "XPS shifts: single H atoms in oxygen vacancies in amorphous In–Ga–Zn oxide (In:Ga:Zn = 4:2:3)", "cell": {"name": "cell 3, site 149", "atoms_with_no_defect": "In32 Ga16 Zn24 O96", "side_Å": 13.0, "film's_density_g/cm³": 6.04}, "charge": "+1", "hydrogen_is": "H on metal", "metals_about_the_vacant_site_in_the_perfect_film": "InGaZn2", "atoms_within_4_Å_of_the_defect_or_described_below,_by_their_numbers_in_this_cell,_xyz_in_Å": "the vacant site: -0.77 0.06 0.01; H 167: 0.00 0.00 0.00; Zn 60: -0.08 0.70 1.54; Zn 69: 0.36 -0.79 -1.48; In 14: -1.41 -2.12 1.11; O 96: -0.95 -2.33 -0.96; O 121: -2.66 -0.30 -1.98; O 83: -0.91 -0.69 2.70; O 164: -3.22 -0.82 1.04; O 92: 1.68 1.55 1.76; O 103: -1.25 2.21 1.89; Ga 44: -3.63 0.19 -0.52; O 165: 0.53 0.42 -2.94; O 135: 1.78 -2.07 -1.86; O 108: 0.48 -3.01 1.40; Zn 55: -1.15 1.36 -3.06; O 77: -3.61 1.99 -0.21; O 137: 3.36 -0.89 0.44; In 21: -1.84 3.39 0.19; O 158: -0.62 3.09 -1.94; Zn 64: -2.86 -0.39 3.03; In 5: 2.36 -2.25 1.75; In 19: 3.46 1.23 0.66; In 8: 0.76 -3.70 -0.79; In 30: -2.63 -2.44 -2.31", "about_this_form": ["The perfect film here is a lower form of the cell, to which the search for this defect led, though the drawn atoms are the first form's."], "atoms": [{"line": "O 1s of atom 96", "is": "the most changed O within 4 Å", "neighbours_(and_how_many_O_each_metal_has)": "Zn at 2.09 Å (3 O), In at 2.12 Å (5 O), In at 2.15 Å (6 O), In at 2.20 Å (6 O)", "from_the_defect_Å": 2.58, "in_the_perfect_film": "Zn at 2.06 Å (4 O), In at 2.12 Å (6 O), In at 2.15 Å (6 O), In at 2.15 Å (6 O)", "moved_from_there_Å": 0.13, "initial-state_shift_in_r²SCAN_eV": 0.42, "of_which_the_change_from_the_perfect_film_eV": 0.35, "shift_with_the_hole_eV": {"r²SCAN": 0.12, "LAK": 0.12, "HSE06": 0.15}}, {"line": "Zn 2p of atom 60", "is": "the nearest metal to an H on metal", "neighbours": "O at 1.94, 1.97 and 1.99 Å; H at 1.70 Å; nearest metal In at 2.97 Å", "from_the_defect_Å": 1.7, "in_the_perfect_film": "O at 1.95, 1.95, 1.97 and 1.97 Å; nearest metal In at 2.93 Å", "moved_from_there_Å": 0.19, "initial-state_shift_in_r²SCAN_eV": 0.62, "of_which_the_change_from_the_perfect_film_eV": 0.72, "shift_with_the_hole_eV": {"r²SCAN": 0.29, "LAK": 0.28, "HSE06": 0.33}}], "other_atoms_within_4_Å": {"columns": "the atom (and its neighbours), its distance from the defect in Å, its initial-state shift in r²SCAN, and the change in that from the perfect film, in eV", "rows": ["Zn 69 (3 O and 1 H, was 4 O) 1.71 0.77 0.42", "In 14 (5 O, was 6 O) 2.51 0.15 0.22", "O 121 (In2GaZn, was In2Ga) 2.76 0.32 0.34", "O 83 (In2Zn2) 2.79 0.50 0.23", "O 164 (InGa2Zn) 2.79 1.20 0.24", "O 92 (In3Zn) 2.88 -0.07 -0.08", "O 103 (In3Zn) 2.90 -0.28 0.06", "Ga 44 (4 O) 2.91 0.78 0.25", "O 165 (InZn2) 3.02 0.12 0.03", "O 135 (In3Zn) 3.31 -0.06 0.03", "O 108 (In3Zn) 3.35 -0.13 0.02", "Zn 55 (5 O, was 4 O) 3.36 0.22 -0.17", "O 77 (In2GaZn) 3.44 0.82 -0.12", "O 137 (In3) 3.50 0.22 -0.03", "In 21 (6 O) 3.51 0.66 -0.03", "O 158 (In2GaZn) 3.61 0.48 -0.09", "Zn 64 (4 O) 3.69 0.23 0.10", "In 5 (5 O) 3.70 0.00 0.01", "In 19 (5 O) 3.73 -0.10 -0.05", "In 8 (6 O) 3.86 0.01 0.09", "In 30 (6 O) 3.87 0.05 0.25"]}, "initial-state_shifts_in_r²SCAN_of_the_cell's_95_O": {"mean_change_from_the_perfect_film_of_the_12_within_4_Å_eV": 0.08, "greatest_eV": {"here": 1.43, "at_the_same_sites_in_the_perfect_film": 0.97}, "number_over_+0.8_eV": {"here": 4, "at_the_same_sites_in_the_perfect_film": 4}}, "rough_addition_to_the_shifts_beside_the_defect_if_it_were_alone,_with_no_background_or_free_carriers,_as_a_point_charge_in_the_film's_calculated_static_permittivity_eV": 0.2, "mean_seconds_for_one_hole_on_16_vCPUs,_with_the_last_two_starting_from_r²SCAN's_orbitals": {"the start in PBEsol": 200, "r²SCAN": 352, "LAK": 458, "HSE06": 2422}, "run_times": ["r²SCAN ground state, with core levels and field gradients, in VASP, 2 runs (168 atoms): 481 to 633 s each on 16 vCPUs (AMD EPYC, Intel Xeon).", "single points with a core hole in r²SCAN, then LAK, then HSE06, in VASP, 2 runs (168 atoms): 3,356 to 3,513 s each on 16 vCPUs (Intel Xeon).", "LAK ground state, with core levels and field gradients, in VASP (168 atoms): 1,116 s on 16 vCPUs (AMD EPYC).", "HSE06 ground state, with core levels and field gradients, in VASP (168 atoms): 2,875 s on 16 vCPUs (AMD EPYC)."]}